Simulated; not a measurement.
{"formula": "La2Ru3Si", "space_group": "R-3m", "property": "plasma frequency and Fermi velocity", "method": {"name": "r²SCAN", "program": "The DFT code and BoltzTraP2 26.3.1", "known_error": "In our tests on 28 metals, its plasma frequencies missed the measured ones by 13% in the median and were mostly too high, most of all in the magnets Fe and FeSn, at 1.7 and 2.6 times the measured."}, "notes": ["BoltzTraP2 interpolated the bands from 518 irreducible k-points. The sums over the Fermi surface are at 300 K, without spin–orbit coupling. The plasma frequency is Drude's, unscreened. All electrons are taken to have one mean free path λ, which isn't calculated. Correlations that make electrons heavier are left out."], "values": {"plasma_frequency_eV": 3.39, "rms_fermi_velocity_1e5_m_per_s": 3.51, "resistivity_times_mean_free_path_1e-16_ohm_m2": 17.5, "lowest_plasma_frequency_eV": 3.36, "highest_plasma_frequency_eV": 3.47, "resistivity_times_mean_free_path_along_best_axis_1e-16_ohm_m2": 17.5, "resistivity_times_mean_free_path_along_worst_axis_1e-16_ohm_m2": 17.5}, "structure": {"cell": {"a": 5.706, "c": 11.772}, "sites": [["La", "6c", 0, 0, 0.3666], ["Ru", "9d", 0.5, 0, 0.5], ["Si", "3a", 0, 0, 0]], "relaxed_in": "r²SCAN", "starting_structure": "a calculated one from the Alexandria database"}, "ground_state": {"method": "r²SCAN", "program": "dft", "energy_above_hull_meV_per_atom": 76, "magnetic_order": "none"}, "notes_on_the_results": {"notes": ["The plasma frequency is 3.36 eV in the ab plane and 3.47 along c, with a root mean square of 3.39. On their own k-mesh, these sums have 0.66 states per eV and atom at the Fermi level."]}, "run_times": {"this_property": ["r²SCAN single point with band energies, 2 runs (6 atoms, 500 k-points): 17 s (bands at 77 k-points) and 25 s (bands at 231 k-points) on 4 vCPUs (AMD EPYC).", "r²SCAN single point with band energies, 3 runs (6 atoms, 500 k-points): from 10 s (bands at 320 k-points) to 13 s (bands at 518 k-points) on 16 vCPUs (AMD EPYC), summing to 34 s.", "BoltzTraP2, band interpolation and Boltzmann transport, 3 runs (6 atoms, 9 bands): from 5 s (77 irreducible k-points) to 7 s (231 irreducible k-points) on 4 vCPUs (Intel Xeon), summing to 18 s.", "Together these used 13 vCPU-minutes."]}}